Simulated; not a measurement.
{"formula": "SrY4Te6", "space_group": "Cmcm", "property": "plasma frequency and Fermi velocity", "method": {"name": "r²SCAN+rVV10", "program": "The DFT code and BoltzTraP2 26.3.1", "known_error": "In our tests on 28 metals, its plasma frequencies missed the measured ones by 13% in the median and were mostly too high, most of all in the magnets Fe and FeSn, at 1.7 and 2.6 times the measured."}, "notes": ["BoltzTraP2 interpolated the bands from 172 irreducible k-points. The sums over the Fermi surface are at 300 K, without spin–orbit coupling. The plasma frequency is Drude's, unscreened. All electrons are taken to have one mean free path λ, which isn't calculated. Correlations that make electrons heavier are left out."], "values": {"plasma_frequency_eV": 2.4, "rms_fermi_velocity_1e5_m_per_s": 4.57, "resistivity_times_mean_free_path_1e-16_ohm_m2": 41.3, "lowest_plasma_frequency_eV": 0.58, "highest_plasma_frequency_eV": 2.93, "resistivity_times_mean_free_path_along_best_axis_1e-16_ohm_m2": 27.8, "resistivity_times_mean_free_path_along_worst_axis_1e-16_ohm_m2": 424}, "structure": {"cell": {"a": 4.367, "b": 14.318, "c": 22.47}, "sites": [["Sr", "4c", 0, 0.1596, 0.25], ["Y", "8f", 0, 0.0906, 0.6267], ["Y", "8f", 0, 0.3592, 0.5376], ["Te", "4a", 0, 0, 0], ["Te", "4c", 0, 0.8287, 0.25], ["Te", "8f", 0, 0.2689, 0.0887], ["Te", "8f", 0, 0.4519, 0.6605]], "relaxed_in": "r²SCAN+rVV10", "starting_structure": "a calculated one from the Alexandria database"}, "ground_state": {"method": "r²SCAN+rVV10", "program": "dft", "energy_above_hull_meV_per_atom": 31, "magnetic_order": "none"}, "notes_on_the_results": {"notes": ["The plasma frequency is 2.93 eV along b, 2.90 along a and 0.58 along c, with a root mean square of 2.40. On their own k-mesh, these sums have 0.34 states per eV and atom at the Fermi level.", "The resistivity times λ is 27.8 × 10⁻¹⁶ Ω m² along b, 29.1 along a and 424 along c, with a harmonic mean of 41.3."]}, "run_times": {"this_property": ["r²SCAN+rVV10 single point with band energies, 5 runs (22 atoms, 96 k-points): from 16 s (bands at 48 k-points) to 2.8 min (bands at 320 k-points) on 16 vCPUs, summing to 7.8 min.", "BoltzTraP2, band interpolation and Boltzmann transport, 3 runs (22 atoms): from 3 s (7 bands, 72 irreducible k-points) to 4 s (6 bands, 48 irreducible k-points) on 4 vCPUs (Intel Xeon), summing to 10 s.", "Together these used 2.1 vCPU-hours."]}}